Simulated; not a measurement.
{"formula": "Y3Ga5", "space_group": "Cmcm", "property": "optical response and colour of a metal", "method": {"name": "r²SCAN", "program": "dft", "known_error": "In our tests on 21 metals, its reflectance near 633 nm missed the measured one by 4 percentage points in the median, but by 19 to 28 in copper, TiN and AuAl₂, and in an earlier test by 38 in VN."}, "notes": ["The spectrum is that of independent particles, without local fields or spin–orbit coupling. The free electrons' damping isn't calculated, but taken as 0.1 eV. The transitions between bands are smeared by 0.1 eV, and their lifetimes, which would smooth peaks and dips, are left out.", "A reflectance is a flat surface's at normal incidence, and the colour is that of its mirror reflection in daylight. They and ε are means over polarisations. The film is free-standing and has that mean ε, and the sunlight is AM1.5G. The sphere is far smaller than the wavelength, and a value for a range is a mean over photon energy.", "The lowest plasmon is taken as the first energy at which ε₁ rises through zero with an ε₂ under 2, or under 5 if that zero is sharp. The strongest peak of energy loss can lie far higher. Over 8 eV ε₁ often grazes zero, so the plasmon can be many eV wide, and another zero could have counted. Its energy hasn't been tested against measurement."], "caution": "The crystal's structure or ground state is in some doubt; see the notes after the results.", "values": {"unscreened_plasma_energy_of_free_electrons_eV": 3.2, "least_unscreened_plasma_energy_over_polarisations_eV": 2.56, "polarisation_of_plasmon_and_onset": "along c", "lowest_plasmon_eV": 13.86, "interband_onset_eV": null, "reflectance_percent": {"450 nm": 49, "550 nm": 50, "633 nm": 52, "650 nm": 53}, "permittivity_at_633_nm": {"ε1": -0.41, "ε2": 16}, "interband_ε2": {"0.5 eV": 65, "0.75 eV": 46, "1 eV": 40, "1.25 eV": 28, "1.5 eV": 23, "2 eV": 16, "3 eV": 14, "5 eV": 9.4}, "plasmonic_quality_−ε1/ε2_at_633_nm": 0.03, "colour_CIELAB": {"L*": 76, "a*": 1, "b*": 1, "C*": 2}, "sunlight_absorbed_by_an_opaque_piece_percent": 42, "daylight_through_a_10_nm_film_percent": 27, "width_of_hyperbolic_range_eV": 0.0, "absorption_of_a_small_sphere_in_water_um2_per_um3": {"400 to 700 nm": 16, "700 to 1350 nm": 5.7}, "mean_interband_ε2_from_800_to_2500_nm": 38}, "structure": {"cell": {"a": 9.311, "b": 7.571, "c": 9.581}, "sites": [["Y", "4c", 0, 0.1506, 0.25], ["Y", "8e", 0.2987, 0, 0], ["Ga", "4c", 0, 0.5342, 0.25], ["Ga", "8f", 0, 0.1851, 0.5574], ["Ga", "8g", 0.2011, 0.7939, 0.25]], "relaxed_in": "r²SCAN", "starting_structure": "a guess, made by putting other elements into another crystal's structure, and relaxing or resizing it with learned potentials"}, "ground_state": {"method": "r²SCAN", "program": "dft", "energy_above_hull_meV_per_atom": 39, "magnetic_order": "none"}, "notes_on_the_results": {"notes": ["The free electrons' plasma energy is 3.20 eV (3.3 along a, 2.6 along b and 3.6 along c). The plasmon is given for light polarised along c, where the crystal conducts best. That polarisation's ε₁ first rises through zero at 1.57 eV, but with an ε₂ of 16 that is too damped to count as a plasmon. The lowest zero that is sharp, or has little loss, is the plasmon at 13.86 eV.", "For light polarised along c, the ε₂ of the transitions between bands is already over 1 at 0.3 eV, the lowest energy that is looked at, so no onset is given. A clear window, in which it stays under 1 just above the plasmon, is looked for only where the plasmon lies under 5 eV.", "At 633 nm, by axis, ε is −1.4 + 14i along a, −5.2 + 16i along b and 5.3 + 17i along c. Depending on the polarisation, it reflects 50% along a, 58% along b and 47% along c, a contrast of 10 points by the unrounded values.", "The absorption of a small sphere of it in water has no strong, clear peak between 0.5 and 5 eV, but rises to 56 μm² per μm³ by 5 eV. The sphere's plasmon needs ε₁ near −3.5 and a small ε₂.", "From 1.57 eV to 3.23 eV, ε₁ is negative for one polarisation and positive for another, and that is the widest of several such stretches. But to count as hyperbolic it has to be larger in size than ε₂ in both, and no such range is 0.05 eV wide. Within that stretch it comes nearest at 1.92 eV, where ε is −2.0 + 14i along a, −6.2 + 17i along b and 5.3 + 17i along c.", "The remaining notes are on the crystal's structure and ground state.", "Another structure of this formula, one built by analogy with a form of Tb₃Ga₅, in space group Pnma, lies 9 meV per atom below the crystal."]}, "run_times": {"this_property": ["r²SCAN single point with independent-particle optics (16 atoms, 192 k-points, 96-point k-mesh for the optics, 226 bands, k·p interpolation between the k-points): 56 s on 16 vCPUs (AMD EPYC)."]}}